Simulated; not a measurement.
{"formula": "Na3Y2AcTe6", "space_group": "C2/m", "property": "electric field gradients and quadrupole couplings", "method": {"name": "r²SCAN+rVV10", "program": "dft", "known_error": "In our tests on 74 crystals, 83 quadrupole couplings of various elements lay typically 10% from the measured ones, and within 25% four times in five, though small ones can be far off."}, "notes": ["The gradients are for atoms at rest. Vzz is the tensor's principal value of largest size. A coupling is the size of eQVzz/h, for the isotope's tabulated quadrupole moment Q (Stone, IAEA, INDC(NDS)-0833, 2021). A site's number counts its element's sites in the structure's order.", "Spin–orbit coupling is left out, which can move the gradients at and beside Te. In our tests it moved some heavy elements' by next to nothing, and Bi's in Bi₂Se₃ by over half.", "We haven't compared a gradient at Ac with measurement, so the known error doesn't cover it.", "The remaining notes are on the crystal's structure and ground state.", "The gap in r²SCAN+rVV10 is typically 20 to 30% too narrow, by our tests.", "With spin–orbit coupling a gap in r²SCAN+rVV10 is usually too narrow, so it needn't be nearer the real one than the gap without."], "values": {"sites": {"Na1": {"Vzz_1e21_V_per_m2": -0.44, "asymmetry": 0.15, "Vzz_axis": "towards a neighbouring Te", "isotope": "23Na", "quadrupole_coupling_size_MHz": 1.1, "highest_NQR_line_MHz": 0.554}, "Na2": {"Vzz_1e21_V_per_m2": 0.24, "asymmetry": 0.22, "Vzz_axis": "towards a neighbouring Te", "isotope": "23Na", "quadrupole_coupling_size_MHz": 0.612, "highest_NQR_line_MHz": 0.308}, "Y": {"Vzz_1e21_V_per_m2": -0.25, "asymmetry": 0.48}, "Ac": {"Vzz_1e21_V_per_m2": 5.07, "asymmetry": 0.19}, "Te1": {"Vzz_1e21_V_per_m2": -4.97, "asymmetry": 0.04}, "Te2": {"Vzz_1e21_V_per_m2": -4.64, "asymmetry": 0.21}}}, "structure": {"cell": {"a": 7.825, "b": 13.562, "c": 7.886, "beta": 109.48}, "sites": [["Na", "2a", 0, 0, 0], ["Na", "4g", 0, 0.3385, 0], ["Y", "4h", 0, 0.1676, 0.5], ["Ac", "2d", 0, 0.5, 0.5], ["Te", "4i", 0.2287, 0, 0.7409], ["Te", "8j", 0.2431, 0.1759, 0.2591]], "relaxed_in": "r²SCAN+rVV10", "starting_structure": "a calculated one from the Alexandria database"}, "ground_state": {"method": "r²SCAN+rVV10", "program": "dft", "energy_above_hull_meV_per_atom": 11, "magnetic_order": "none"}, "run_times": {"this_property": ["r²SCAN+rVV10 single point with electric field gradients (12 atoms, 108 k-points): 23 s on 16 vCPUs (Intel Xeon)."]}}